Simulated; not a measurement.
{"formula": "Y3Cu2Ge3", "space_group": "Cmcm", "property": "a calculation that gave no result", "of": {"calculation": "magnetocrystalline anisotropy", "settings": {"functional": "r2SCAN", "self-consistent": false}}, "method": {"name": "magnetocrystalline anisotropy, for the crystal as relaxed in r²SCAN", "program": "dft"}, "notes": ["The remaining notes are on the crystal's structure and ground state.", "r²SCAN can give a metal moments that are too large, or that the real one lacks, and can choose the wrong order."], "caution": "The crystal's structure or ground state is in some doubt; see the notes after the results.", "structure": {"cell": {"a": 4.2, "b": 10.563, "c": 14.114}, "sites": [["Y", "4c", 0, 0.1316, 0.25], ["Y", "8f", 0, 0.4156, 0.1129], ["Cu", "8f", 0, 0.2886, 0.5919], ["Ge", "4c", 0, 0.8337, 0.25], ["Ge", "8f", 0, 0.1134, 0.0413]], "relaxed_in": "r²SCAN", "starting_structure": "a calculated one from the Alexandria database"}, "ground_state": {"method": "r²SCAN", "program": "dft", "energy_above_hull_meV_per_atom": 52, "magnetic_order": "ferromagnetic", "kind_of_order_is_decided_in_this_method": false}, "notes_on_the_results": {"notes": ["The anisotropy is not settled, since the spins' response to spin–orbit coupling could not be solved.", "The remaining notes are on the crystal's structure and ground state.", "The magnetic order is undecided, since the lowest states are too close to rank with confidence."]}, "run_times": {"this_calculation": ["r²SCAN single point with force-theorem magnetic anisotropy, stopped by an error (16 atoms, 180 k-points, spin-polarised): 2.5 min on 16 vCPUs (Intel Xeon)."]}}